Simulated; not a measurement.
{"formula": "C15H10N2O", "space_group": "P-1", "property": "refractive index and optical absorption", "method": {"name": "r²SCAN+rVV10 by independent particles, moved to HSE06's gap, without excitons, local fields, phonons or spin–orbit coupling", "program": "dft", "known_error": "In our tests on three crystals of molecules or rare-gas atoms the refractive index was 6 to 9% too high, partly because their relaxed cells are denser than the measured ones."}, "notes": ["Local fields, which are strong in a molecule or a molecular ion, would lower the index most along its bonds, and can halve the birefringence, though they hardly changed a carbonate's.", "The onsets rest on HSE06's gap, which is too narrow in such crystals, and leave out excitons, which lower a real edge and so take back much of that error, or reverse it. In our two tests, that gap lay 0.3 and 0.4 eV above the measured edge of absorption.", "Coordinates of k are in the reciprocal axes of the conventional cell.", "The remaining notes are on the crystal's structure and ground state.", "In a crystal of molecules, the gap in r²SCAN+rVV10 was typically 35 to 45% narrower than by G₀W₀ in our tests."], "values": {"refractive_index_at_long_wavelengths": 1.84, "electronic_permittivity": 3.37, "refractive_index_at_589_nm": 1.9, "refractive_index_at_589_nm_by_polarisation": {"nearly perpendicular to the bc plane": 1.7, "at 43° from b": 1.83, "at 41° from c": 2.15}, "birefringence_at_long_wavelengths": 0.391, "birefringence_at_589_nm": 0.452, "abbe_number": 17, "onset_of_direct_absorption_at_1_per_μm_eV": 3.95, "onset_above_band_gap_eV": 0.07, "onset_of_direct_absorption_at_10_per_μm_eV": 4.01, "direct_absorption_at_589_nm_per_μm": 0, "efficiency_of_an_ideal_solar_cell_0.5_μm_thick_by_direct_absorption_percent": 0.1}, "structure": {"cell": {"a": 6.609, "b": 8.778, "c": 9.586, "alpha": 91.95, "beta": 92.56, "gamma": 93.07}, "sites": [["C", "2i", -0.0189, 0.0837, 0.1681], ["C", "2i", 0.0164, 0.201, 0.0772], ["C", "2i", 0.1418, 0.0021, 0.2188], ["C", "2i", 0.2124, 0.2374, 0.0361], ["C", "2i", 0.2375, 0.2691, 0.5533], ["C", "2i", 0.2452, 0.3555, 0.9295], ["C", "2i", 0.2447, 0.3555, 0.6795], ["C", "2i", 0.2404, 0.3405, 0.4278], ["C", "2i", 0.2564, 0.5151, 0.6783], ["C", "2i", 0.2511, 0.5001, 0.4239], ["C", "2i", 0.2594, 0.5867, 0.5506], ["C", "2i", 0.2571, 0.5699, 0.2929], ["C", "2i", 0.2732, 0.7487, 0.5484], ["C", "2i", 0.3379, 0.0379, 0.1786], ["C", "2i", 0.3732, 0.1554, 0.0872], ["H", "2i", 0.1083, 0.7383, 0.9676], ["H", "2i", 0.1714, 0.9467, 0.8019], ["H", "2i", 0.1244, 0.4358, 0.9291], ["H", "2i", 0.1143, 0.9101, 0.289], ["H", "2i", 0.2323, 0.1455, 0.5561], ["H", "2i", 0.2356, 0.2734, 0.3308], ["H", "2i", 0.2642, 0.5848, 0.7738], ["H", "2i", 0.3929, 0.4175, 0.945], ["H", "2i", 0.4625, -0.0264, 0.2182], ["H", "2i", 0.525, 0.1818, 0.0525], ["O", "2i", 0.2399, 0.2747, 0.795], ["N", "2i", 0.2635, 0.6214, 0.1834], ["N", "2i", 0.2845, 0.8804, 0.5459]], "relaxed_in": "r²SCAN+rVV10", "starting_structure": "a measured one from the Crystallography Open Database"}, "ground_state": {"method": "r²SCAN+rVV10", "program": "dft", "energy_above_hull_meV_per_atom": 273, "magnetic_order": "none"}, "notes_on_the_results": {"notes": ["Every transition is moved up by 0.76 eV, which makes the least direct gap 3.92 eV, as in HSE06. The band gap in HSE06 is 3.87 eV, and without phonons nothing is absorbed between the two.", "The transition across r²SCAN+rVV10's least direct gap, at the zone-boundary point k = (0, 0, 0.5), is forbidden or nearly so: its Kane energy 2|p|²/m is under 0.01 eV. The first transition at that point whose mean Kane energy is 1 eV or more lies 0.14 eV higher. But absorption is strong just above that gap, so the transition across the least direct gap doesn't describe the edge.", "Some polarisation reaches 1 per μm at 3.93 eV, and at 4.20 eV all of them do, a spread of 0.27 eV. The first polarisation lies at 27° from c and the last at 9° from b, 81° apart.", "Up to 11 eV, the mean ε₂, smoothed by 0.1 eV, has 6 peaks, of which the lowest in energy and the most prominent are 3.7 at 4.2 eV, 7.4 at 5.1 eV, 5.6 at 6.1 eV and 2.2 at 9.1 eV.", "The remaining notes are on the crystal's structure and ground state.", "Its volume ends 8% smaller than in the measured structure from which it began. The calculation leaves out thermal and zero-point expansion."]}, "run_times": {"this_property": ["HSE06 single point with band energies (56 atoms, 12 k-points, bands at 7 k-points): 37 s on 16 vCPUs (Intel Xeon).", "r²SCAN+rVV10 single point with independent-particle optics (56 atoms, 40 k-points, 221 bands, k·p interpolation between the k-points): 54 s on 16 vCPUs (Intel Xeon).", "r²SCAN+rVV10 single point with independent-particle optics (56 atoms, 40 k-points, 1 k-point for the optics, 79 empty bands): 45 s on 16 vCPUs (Intel Xeon).", "Together these used 36 vCPU-minutes."]}}